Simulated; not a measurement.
{"formula": "Cu2CdSiTe2Se2", "space_group": "Fmm2", "property": "point defect", "of": {"defect": "P on Si's site"}, "method": {"name": "r²SCAN+rVV10 supercell at one k-point, searched from several starting structures in PBEsol, corrected for its size, and set against HSE06's band edges", "program": "VASP 6.6.1, with our DFT code for the band edges and the permittivity, and pydefect 0.10.1 for the correction"}, "notes": ["Charges from +1 to −1 were calculated, in a supercell of 48 atoms whose images lie 11.0 Å apart. There, at one mean-value k-point, away from Γ, VASP relaxed eleven defect structures with PBEsol, and then, with r²SCAN+rVV10, the best at each charge that the defect held. A relaxation stops, often at its first step in the second functional, once it is predicted to gain under 4 meV more in the first or 8 meV in the second, and that gain is counted. One that runs out of steps may have up to 50 meV left. The size correction (after Kumagai and Oba) uses a static permittivity of 11.5 to 12.5 by axis.", "Only the nearest neighbours are listed, so longer bonds may be left out.", "The remaining notes are on the crystal's structure and ground state.", "r²SCAN+rVV10 puts Cu's and Ag's filled d levels too high, so such a compound's gap is typically 0.6 to 1.1 eV too narrow, and can close."], "caution": "Some of these results are doubtful; see the notes after them.", "values": {"host_band_gap_eV": 1.18, "stable_charges": [1, 0, -1], "transition_levels": [{"charges": "+1/0", "above_valence_band_eV": 0.74, "below_conduction_band_eV": 0.44}, {"charges": "0/-1", "above_valence_band_eV": 0.98, "below_conduction_band_eV": 0.2}], "formation_energy_with_fermi_level_at_valence_band_top_eV": {"+1": 0.99, "0": 1.73, "-1": 2.71}, "formation_energy_with_fermi_level_in_mid_gap_eV": 1.58, "growth_for_these_energies": {"favours_the_defect": "most", "chemical_potentials_from_elements_at_0_K_eV": {"P": -0.33, "Si": -0.31}, "in_equilibrium_with": ["the phases into which the crystal would decompose, in its place", "solid CdTe from the Materials Project", "solid Cu₄Si from our own calculations", "solid Cu₇Te₄ from OQMD", "solid SiSe₂ (structure by analogy)", "solid Cd₄SiSe₆ from the Materials Project", "solid CuSi₂P₃ from Alexandria"]}, "unpaired_electrons": {"+1": 0, "0": 1, "-1": 0}, "capture_of_a_carrier": {"charge_before": 0, "captures": "hole", "zero_phonon_line_eV": 0.74, "relaxation_energy_eV": 0.19, "mean_phonon_energy_meV": 16, "huang_rhys_factor": 12.1, "classical_barrier_to_nonradiative_capture_eV": 0.38, "emission_peak_if_radiative_eV": 0.55, "emission_width_at_300_K_eV": 0.24}}, "structure": {"cell": {"a": 8.347, "b": 8.419, "c": 11.27}, "sites": [["Cu", "8b", 0.25, 0.25, 0], ["Cd", "4a", 0, 0, 0.2271], ["Si", "4a", 0, 0, 0.7296], ["Te", "8c", 0, 0.2308, 0.8715], ["Se", "8d", 0.2215, 0, 0.6047]], "relaxed_in": "r²SCAN+rVV10", "starting_structure": "a calculated one from the Open Quantum Materials Database"}, "ground_state": {"method": "r²SCAN+rVV10", "program": "our DFT code", "energy_above_hull_meV_per_atom": 32, "magnetic_order": "none"}, "notes_on_the_results": {"notes": ["Aligned by the mean electrostatic potential, HSE06's valence-band top lies 0.47 eV below r²SCAN+rVV10's, and its conduction-band bottom 0.14 eV above r²SCAN+rVV10's, whose gap is 0.57 eV with the supercell's settings. These values leave out spin–orbit coupling, which narrows the ground state's gap by 0.09 eV. Unless it is said below, a deep level stays put while those edges move, so its depth changes by that edge's shift.", "At a charge of +1, it has 2 Se at 2.35 Å and 2 Te at 2.51 Å, where Si had 2 Se at 2.32 Å and 2 Te at 2.52 Å. At a charge of 0, with one unpaired electron and 58% of the atoms' spin on two Se, one P and one Te, it has 2 Se at 2.42 to 2.51 Å and 2 Te at 2.55 Å, where Si had 2 Se at 2.32 Å and 2 Te at 2.52 Å. At a charge of −1, it has 2 Se at 2.52 to 2.64 Å and 2 Te at 2.58 Å, where Si had 2 Se at 2.32 Å and 2 Te at 2.52 Å.", "These energies put the crystal 32 meV per atom above its competing phases of other formulas, so it is taken as level with them, which narrows the chemical potentials' range or fixes them.", "At a charge of 0 the defect can capture a hole from the valence-band top, which frees 0.74 eV. The atoms then move, by 3.4 amu^½ Å in mass-weighted distance, and give 0.19 eV to phonons, so the emission peaks at 0.55 eV. By the forces that set off that motion, the phonons' mean energy is 16 meV, and so the Huang–Rhys factor is 12. That makes the band 0.13 eV wide at half its height in the cold, and 0.24 eV at 300 K. The two states' parabolas cross 0.38 eV up, which is the classical barrier to capture without light. Any error in HSE06's gap passes into these energies. Stiff modes rule the phonons' mean energy, so the Huang–Rhys factor is a lower bound. In our tests in GaN, this method's emission peaks were 0.15 to 0.9 eV too low."], "on_the_method": {"known_error": "Twenty donors' levels were 0.15 eV from measured ones on average, but the seven deeper than 0.1 eV were 0.4 off and the worst 1.4; formation energies were 0.5 eV off for Schottky and Frenkel pairs, nearly all in halides, and a like calculation of neutral oxygen vacancies was 0.8 eV off."}}, "run_times": {"this_property": ["Our DFT code, r²SCAN single point, 2 runs (8 atoms): 12 s (4×4×4 k-mesh) and 23 s (200 k-points) on 4 vCPUs (AMD EPYC).", "Our DFT code, r²SCAN single point with band energies, 4 runs (8 atoms): from 16 s (5×5×5 k-mesh, bands at 4 k-points) to 46 s (128 k-points, bands at 110 k-points) on 4 vCPUs (AMD EPYC), summing to 99 s.", "Our DFT code, HSE06 single point with band energies (8 atoms, 75 k-points, bands at 1 k-point): 63 s on 16 vCPUs (AMD EPYC).", "Our DFT code, r²SCAN DFPT Γ-point phonons, permittivity and Born charges with their ground state (8 atoms, 200 k-points, further k-points of its own for the field's response): 97 s on 16 vCPUs (AMD EPYC).", "pydefect, finite-size charge corrections, 12 runs: 1 to 2 s each on 4 vCPUs (AMD EPYC), summing to 23 s.", "Its runs, timed or not, include those on the perfect crystal, and any on an element, but not those behind its hull of competing phases."]}}